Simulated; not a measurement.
{"series": "Loss of F from NbFₙ as a radical, in the gas", "what_changes": "the number of ligands, n", "about": "These values are gathered from the members' own records, and the series may have further members that aren't given here. A pair of members is compared in the methods that have both. The methods disagree on it if two put it in opposite orders, each by more than any stated margin, and it's otherwise too close to tell if one is within that margin. Signs are counted likewise. A percentage is null where the mean size is within the margin. Agreement between methods doesn't show that they're right.", "quantities": [{"quantity": "the reaction's enthalpy at 298 K, in kJ/mol", "methods_and_checks": ["Single points, in Gaussian bases, on PBE0-D3(BJ) structures, with shared vibrational and spin–orbit terms. CCSD(T) is in a triple-zeta basis, with MP2's correction to quadruple zeta. A member may never have been made. The check that follows covers only the members that are marked as within it. On 30 measured transition metals' bond enthalpies (nearly all to F, Cl or methyl, and none of them to Zr or Hf), ωB97M-V is off by a mean of 18 kJ/mol (4.8%), and passes the marks that were set beforehand."], "members": [{"member": "NbF5", "ωB97M-V": 509.4, "PBE0-D3(BJ)": 503.9, "r²SCAN-D4": 535.6, "ωB97M(2)": 515.5, "CCSD(T)": 511.8}, {"member": "NbF4", "note": "In ωB97M-V the broken-symmetry singlet (a mixture of spins, with ⟨S²⟩ = 0.54 in ωB97M-V) of NbF3 is only 6 kJ/mol higher, which is too little to be sure of its spin.", "ωB97M-V": 553.3, "PBE0-D3(BJ)": 544.5, "r²SCAN-D4": 566.4, "ωB97M(2)": 552.4, "CCSD(T)": 549.8}, {"member": "NbF3", "note": "In ωB97M-V the broken-symmetry singlet (a mixture of spins, with ⟨S²⟩ = 0.54 in ωB97M-V) of NbF3 is only 6 kJ/mol higher, which is too little to be sure of its spin.", "ωB97M-V": 554.7, "PBE0-D3(BJ)": 541.0, "r²SCAN-D4": 556.9, "ωB97M(2)": 547.6, "CCSD(T)": 544.5}, {"member": "NbF2", "ωB97M-V": 641.3, "PBE0-D3(BJ)": 628.5, "r²SCAN-D4": 639.7, "ωB97M(2)": 652.5, "CCSD(T)": 652.1}, {"member": "NbF", "note": "Nb has a degenerate ground state, whose spin–orbit lowering (about 8 kJ/mol to first order) is treated only roughly, and may be missed in part or wholly. Every method shares that error.", "ωB97M-V": 565.4, "PBE0-D3(BJ)": 547.7, "r²SCAN-D4": 561.2, "ωB97M(2)": 569.2, "CCSD(T)": 563.6}], "agreement": {"margin": 4.0, "all methods": {"on_each_member's_sign": {"agree": 5, "disagree": 0}, "on_each_pair's_order": {"agree": 8, "disagree": 1, "too_close_to_tell": 1}}, "PBE0-D3(BJ) against ωB97M-V": {"on_each_member's_sign": {"agree": 5, "disagree": 0}, "on_each_pair's_order": {"agree": 8, "disagree": 0, "too_close_to_tell": 2}, "mean_difference": -11.7, "mean_absolute_difference_as_percent_of_the_mean_size": 2.1, "mean_absolute_difference_in_changes_between_members_as_percent_of_their_mean_size": 10.6}, "r²SCAN-D4 against ωB97M-V": {"on_each_member's_sign": {"agree": 5, "disagree": 0}, "on_each_pair's_order": {"agree": 8, "disagree": 1, "too_close_to_tell": 1}, "mean_difference": 7.14, "mean_absolute_difference_as_percent_of_the_mean_size": 1.7, "mean_absolute_difference_in_changes_between_members_as_percent_of_their_mean_size": 27.4}, "ωB97M(2) against ωB97M-V": {"on_each_member's_sign": {"agree": 5, "disagree": 0}, "on_each_pair's_order": {"agree": 9, "disagree": 0, "too_close_to_tell": 1}, "mean_difference": 2.62, "mean_absolute_difference_as_percent_of_the_mean_size": 1.0, "mean_absolute_difference_in_changes_between_members_as_percent_of_their_mean_size": 15.8}, "CCSD(T) against ωB97M-V": {"on_each_member's_sign": {"agree": 5, "disagree": 0}, "on_each_pair's_order": {"agree": 9, "disagree": 0, "too_close_to_tell": 1}, "mean_difference": -0.46, "mean_absolute_difference_as_percent_of_the_mean_size": 1.0, "mean_absolute_difference_in_changes_between_members_as_percent_of_their_mean_size": 17.4}}}, {"quantity": "the length of the bond that breaks, in Å", "methods_and_checks": ["Relaxed in PBE0-D3(BJ), in the DFT code. On 33 measured gas-phase bond lengths, PBE0-D3(BJ) is off by a mean of 0.009 Å (0.5%), and passes the marks that were set beforehand."], "members": [{"member": "NbF5", "PBE0-D3(BJ)": 1.863}, {"member": "NbF4", "PBE0-D3(BJ)": 1.856}, {"member": "NbF3", "PBE0-D3(BJ)": 1.878}, {"member": "NbF2", "PBE0-D3(BJ)": 1.872}, {"member": "NbF", "PBE0-D3(BJ)": 1.873}]}]}